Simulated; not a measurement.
{"formula": "Ti2O3", "space_group": "R-3c", "property": "the elastic constants, and the bulk, shear and Young's moduli", "method": {"name": "small strains, starting from the crystal as relaxed in vdW-DF2", "program": "VASP 6.6.1", "run_in": "vdW-DF2", "as_run": ["VASP strained the relaxed crystal, in vdW-DF2."], "in_general": "The cell is strained slightly along each independent direction, its atoms are relaxed, and the elastic constants are read from the stresses, in the ground state's own method and magnetic order. The moduli are Hill's means for a dense polycrystal at 0 K. They say how a perfect crystal gives at first, and nothing of when it yields or breaks. Our DFT code, VASP or ABINIT gives the forces and stresses, and our own scripts fit the constants to them. Outside our DFT code they also relax the atoms, and they correct VASP's stress for its cutoff."}, "notes": ["VASP strained the relaxed crystal, in vdW-DF2."], "structure": {"cell": {"a": 5.199, "c": 14.125}, "sites": [["Ti", "12c", 0, 0, 0.1539], ["O", "18e", 0.3132, 0, 0.25]], "relaxed_in": "vdW-DF2", "starting_structure": "a measured one from the Crystallography Open Database"}, "values": {"bulk_modulus_in_GPa": 197, "shear_modulus_in_GPa": 83, "Young's_modulus_in_GPa": 220}, "notes_on_the_results": {"notes": ["Elastic constants in GPa (atoms relaxed under strains of about 2%, x along a and y in the plane of a and b): C₁₁ = 314, C₁₂ = 140, C₁₃ = 149, C₃₃ = 275, C₄₄ = 88.9, C₁₄ = −2.1.", "A polycrystal, by Hill's mean: bulk modulus 197 GPa, shear modulus 83.5 GPa, Young's modulus 220 GPa, Poisson's ratio 0.31."]}, "run_times": {"this_calculation": ["The learned potential PET-OMat, finite-difference Hessian to precondition DFT's relaxation, 4 runs (10 atoms): 10 to 12 s each on 4 vCPUs (Intel Xeon), summing to 45 s.", "VASP, vdW-DF2 relaxation in a fixed cell for the elastic constants, 4 runs (10 atoms, 11×11×11 k-mesh): from 26 min (4 steps) to 32 min (5 steps) on 16 vCPUs (AMD EPYC), summing to 1.9 h.", "Together these used 30 vCPU-hours."]}}